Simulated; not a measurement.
{"formula": "MnAl", "space_group": "Pmma", "property": "surface energy and work function", "of": {"face": "(0 0 1)", "termination": "Mn, with 2 Al at 0.59 Å beneath it as cut"}, "method": {"name": "r²SCAN on a slab", "program": "dft", "known_error": "In our r²SCAN tests on four faces of Fe and Ni, work functions were 0.25 to 1.0 eV too low, and Fe's mean surface energy matched measurement; other magnets' are untested."}, "notes": ["The slab was started in the crystal's magnetic order, and no other was tried at the face.", "The surface stress is rough: in our test on one face of a metal, it went from 0.8 to 1.9 N/m with the mesh and the thickness.", "The moments are sizes, for each element's outermost atoms, however deep those lie. Each is within a sphere whose radius is about 0.4 of its atom's shortest bond, so a change in that bond at the face changes the value by that alone.", "The cut breaks 32.6 Mn–Al (2.65 to 2.67 Å), 10.9 Mn–Mn (2.79 Å) and 5.4 Al–Al (2.79 Å) bonds per nm², for the two new faces together.", "The slab is bare and stoichiometric. A learned potential (PET-OMat) chose its cut and starting positions, from which r²SCAN relaxed it. A reconstruction may have been missed, and no other thickness was tried.", "The remaining notes are on the crystal's structure and ground state.", "r²SCAN can give a metal moments that are too large, or that the real one lacks, and can choose the wrong order.", "r²SCAN's large moments on Mn made several metals' volumes over 5% too large in our tests."], "caution": "The crystal's structure or ground state is in some doubt; see the notes after the results.", "structure": {"cell": {"a": 13.201, "b": 2.786, "c": 4.554}, "sites": [["Mn", "2e", 0.25, 0, 0.0574], ["Mn", "4i", 0.0821, 0, 0.6861], ["Al", "2f", 0.25, 0.5, 0.5624], ["Al", "4j", 0.0836, 0.5, 0.1872]], "relaxed_in": "r²SCAN", "starting_structure": "a calculated one from the Alexandria database", "slab": {"atoms": 48, "thickness_A": 18.2, "surface_cell": {"a": 2.79, "b": 13.2, "gamma": 90.0}}}, "values": {"surface_energy_J_per_m2": 1.57, "work_function_eV": 4.38, "tensile_surface_stress_averaged_over_directions_N_per_m": 0.5, "outer_atoms_move_out_from_slab_middle_A": {"Mn": 0.07}, "moment_within_spheres_of_topmost_atoms_μB": {"Mn": 3.88}, "their_moment_within_spheres_in_the_crystal_μB": {"Mn": 3.27}}, "ground_state": {"method": "r²SCAN", "program": "dft", "energy_above_hull_meV_per_atom": 11, "magnetic_order": "antiferromagnetic"}, "notes_on_the_results": {"notes": ["Another cut of this face gives 1.63 J/m².", "The remaining notes are on the crystal's structure and ground state.", "The crystal lies 11 meV per atom above another structure of this formula, one from the Materials Project in space group P4/mmm."]}, "run_times": {"this_property": ["The learned potential PET-OMat, first guess at the structure, which DFT may not use (24 atoms): 9 s on 4 vCPUs (AMD EPYC).", "The learned potential PET-OMat, screening and relaxations of candidate slabs, 4 runs: from 73 s (at most 96 atoms, 1 face) to 2.0 min (at most 155 atoms, 5 faces) on 16 vCPUs, summing to 6.4 min.", "r²SCAN relaxation in a fixed cell, 5 runs (spin-polarised, cell with vacuum, 5 steps): from 46 s (24 atoms, 52 k-points) to 2.9 min (72 atoms, 26 k-points) on 16 vCPUs (AMD EPYC), summing to 9.0 min.", "r²SCAN single point, 8 runs (spin-polarised): from 26 s (24 atoms, 800 k-points) to 3.9 min (72 atoms, 40 k-points, cell with vacuum) on 16 vCPUs (AMD EPYC), summing to 12 min.", "Together these used 7.4 vCPU-hours.", "These runs were for 5 cuts of its faces together."]}}